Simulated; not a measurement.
{"formula": "BaMg2Ga4Al", "space_group": "R-3m", "property": "relaxed structure and formation energy", "method": {"name": "r²SCAN", "program": "dft", "known_error": "On alloys and other crystals with few anions or none in our tests, it missed measured formation enthalpies by 0.05 eV per atom and volumes by 1.5% on average. Its competing phases and elements may have used any of our builds. Put on one zero, their energies agreed within 0.13 meV per atom in nine of ten, but about one magnetic run in fifty ended in another state."}, "notes": ["A learned potential took the relaxation's first steps, and DFT finished it. No distortion of lower symmetry was looked for, except any that an order of spins or orbitals brings, so the crystal may be unstable against one.", "The hull is built from a list of measured and predicted phases of these elements, in the same method. Most of those were relaxed by a learned potential and then loosely by DFT, which in a few left the potential's cell as it was.", "The states at the Fermi level are averaged over about 0.1 eV.", "A label such as Ga1 counts that element's sites, in the structure's order.", "The formation energy is relative to bcc Ba, hcp Mg, α-Ga and fcc Al.", "Our list of phases has no other structure of this formula, so none was compared."], "caution": "Some of these results are doubtful; see the notes after them.", "structure": {"cell": {"a": 4.682, "c": 28.614}, "sites": [["Ba", "3a", 0, 0, 0], ["Mg", "6c", 0, 0, 0.2301], ["Ga", "6c", 0, 0, 0.1293], ["Ga", "6c", 0, 0, 0.4085], ["Al", "3b", 0, 0, 0.5]], "relaxed_in": "r²SCAN", "before_relaxation": {"source": "a calculated one from the Alexandria database", "space_group": "R-3m", "cell": {"a": 4.766, "c": 28.448}, "sites": [["Ba", "3a", 0, 0, 0], ["Mg", "6c", 0, 0, 0.2319], ["Ga", "6c", 0, 0, 0.1292], ["Ga", "6c", 0, 0, 0.4078], ["Al", "3b", 0, 0, 0.5]]}}, "values": {"formation_energy_eV_per_atom": -0.22, "energy_above_hull_meV_per_atom": 133, "cohesive_energy_eV_per_atom": 2.77, "band_gap_eV": 0.0, "states_at_fermi_level_per_eV_per_atom": 0.38, "unenhanced_sommerfeld_coefficient_mJ_per_K2_per_mol_of_atoms": 0.9, "density_g_per_cm3": 4.51, "volume_Å3_per_atom": 22.63, "magnetic_order": "none", "dimensions_of_bonding": 3, "is_polar": false, "nearest_neighbours_Å": {"Ga–Al": 2.62, "Mg–Ga": 2.8, "Ba–Ga": 3.45}, "neighbours": {"Ba": "8 Ga (6 at 3.45 and 2 at 3.70 Å) and 6 Mg at 4.00 Å", "Mg": "7 Ga (3 at 2.80, 3 at 2.82 and 1 at 2.89 Å), 3 Al at 3.26 Å and 3 Ba at 4.00 Å", "Ga1": "4 Mg (3 at 2.80 and 1 at 2.89 Å), 3 Al at 2.91 Å, 6 Ga (3 at 3.12 and 3 at 3.45 Å) and 1 Ba at 3.70 Å", "Ga2": "1 Al at 2.62 Å, 3 Mg at 2.82 Å, 3 Ga at 3.12 Å and 3 Ba at 3.45 Å", "Al": "8 Ga (2 at 2.62 and 6 at 2.91 Å) and 6 Mg at 3.26 Å"}, "lowest_mixture_of_other_formulas": [{"formula": "Mg2Ga", "space_group": "P-62c", "share_of_atoms": 0.375, "formation_energy_eV_per_atom": -0.154, "structure_is_from": "the Materials Project"}, {"formula": "BaGa4", "space_group": "I4/mmm", "share_of_atoms": 0.312, "formation_energy_eV_per_atom": -0.509, "structure_is_from": "the Materials Project"}, {"formula": "BaGa2Al2", "space_group": "I4/mmm", "share_of_atoms": 0.312, "formation_energy_eV_per_atom": -0.438, "structure_is_from": "the Materials Project"}], "energy_above_that_mixture_meV_per_atom": 133}, "notes_on_the_results": {"notes": ["In a separate calculation of its elastic constants at 0 K, a strain lowered the structure's energy, so it came out mechanically unstable. These values are for it undistorted.", "No moments survive from a start with parallel spins."]}, "run_times": {"relaxation_and_ground_state": ["The learned potential PET-MAD, first guess at the structure, which DFT may not use (8 atoms): 13 s on 4 vCPUs (AMD EPYC).", "r²SCAN single point, 4 runs (8 atoms): from 7 s (242 k-points, light settings) to 11 s (242 k-points, spin-polarised, light settings) on 4 vCPUs (AMD EPYC), summing to 37 s.", "r²SCAN relaxation, 2 runs (8 atoms): 9 s (256 k-points, 5 steps) and 9 s (578 k-points, 4 steps) on 16 vCPUs (AMD EPYC).", "r²SCAN single point with band energies (8 atoms, 338 k-points, bands at 154 k-points): 13 s on 16 vCPUs (AMD EPYC).", "Together these used 12 vCPU-minutes."]}}